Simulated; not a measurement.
{"material": "amorphous ZrO₂ on monolayer MoTe₂", "family": "amorphous insulators on monolayer channels", "design": {"channel": "MoTe2", "host": "Zr", "guest": "Zr", "share": 0.4, "nitrogen": 0}, "what": "one periodic stack of amorphous ZrO₂ and monolayer MoTe₂, with two interfaces", "formula": "Mo12Zr45H8O94Te24", "method": "A stack is periodic, with one perfect trigonal prismatic sheet of 12 formula units between the two faces of a film of the insulator. The film was melted and quenched alone by the learned potential PET-MAD, with every mass set to 25 u, and four hydrogens on each face, which extra anions balance (two H₂O in an oxide). Restraints kept it within 21 Å, the anions apart, and each hydrogen on an anion near its face. That potential, with D3's dispersion, laid the sheet on the film and set the stack's height. Then r²SCAN+rVV10 relaxed its atoms for up to about eight steps at Γ, and r²SCAN at one other k-point lined up the sheet and the film's middle by the potentials at their atoms. The insulator's edges are medians over 6 cells of the glass alone, which PET-MAD quenched and r²SCAN relaxed. They are from PBE0 with 1/ε∞ of exact exchange, in one snapshot of PET-MAD's zero-point and 300 K vibrations. The sheet is cut from the 2H crystal, as r²SCAN+rVV10 relaxes that. Its edges are the free sheet's in HSE06, each moved as spin–orbit coupling moves r²SCAN's. The code is our DFT code, but for the crystal, the spin–orbit shifts and the glass's ε∞, which are VASP's.", "check_against_measurements": {"summary": "This method failed its check, against 20 barriers for holes by photoemission on MoS₂ and WS₂ of one or more layers. A change of insulator was 1.31 eV off (root mean square), where 0.5 was allowed and predicting no change gives 1.28. The values were 1.0 eV off, and the worst, one each of TiO₂ and ZnO, 2.5 eV. Three changes of channel on silica were 0.95 eV off, against 0.57. Six conduction edges by internal photoemission were from 0.4 eV too low to 1.4 eV too high. These figures are from before hydrogen was tethered to the anions in the melt. The channel's gap, which the barrier for electrons subtracts, is unchecked, as are the density, the permittivity and the bonds.", "properties": {}}, "caveats": ["The barriers rest on the dipoles of the film's faces, which the potential and the assumed amount of hydrogen set, and the standard errors leave that out. The potential feels no long-range field, and nothing keeps a film unpolarised. So a stack's barriers are for the film's middle, between faces whose own can differ by 2 eV. An insulator that is grown on a sheet may meet it quite differently, and its screening of the sheet's gap isn't included.", "A stack has a gap if r²SCAN gives it over 0.3 eV at its one k-point. The others are averaged in, and the mean is unsound if they are the majority.", "By our own rule, a cell is partly crystallised if its cations' strongest Bragg peak is over half a perfect crystal's. Glassy ones have 0.15 to 0.4 of it, and some lie between.", "The hybrid's gaps of these glasses can miss those of real films by about 2 eV either way. Silica's is 9.9 eV against a measured 8.9 (Afanas'ev and Stesmans, 2000).", "The quick quench leaves defects in some films, such as molecules of water, or silicon with under four anions."], "this_stack": {"electron_barrier_ev": 1.632, "hole_barrier_ev": 2.442, "r2scan_gap_at_one_k_point_ev": 1.496}, "mean_of_all_stacks": {"electron_barrier_ev": 1.382, "hole_barrier_ev": 2.693, "percent_with_a_gap": 100.0}, "partly_crystallised": false, "strongest_bragg_peak_of_the_cations": 0.392, "closest_pair_across_without_hydrogen": {"atoms": "Te–O", "angstrom": 3.21}, "hydrogens_on_no_anion": 0, "oxygens_with_two_or_more_hydrogens": 0, "quench_ps": 14.1, "structure_from_learned_potential": {"lattice_angstrom": [[12.271, 0.0, 0.0], [-6.135, 10.627, 0.0], [0.0, 0.0, 24.279]], "sites_fractional": [["Mo", 0.169, 0.6683, 0.0639], ["Te", 0.8352, 0.3347, 0.9898], ["Te", 0.8357, 0.3349, 0.1374], ["Mo", 0.3351, 0.0018, 0.0632], ["Te", 0.0031, 0.6696, 0.9903], ["Te", 0.0032, 0.6678, 0.1386], ["Mo", 0.1684, 0.1678, 0.0627], ["Te", 0.8369, 0.8358, 0.9937], ["Te", 0.836, 0.8352, 0.1388], ["Mo", 0.3361, 0.5044, 0.0614], ["Te", 0.0008, 0.1671, 0.9894], ["Te", 0.005, 0.17, 0.1385], ["Mo", 0.5024, 0.8353, 0.0641], ["Te", 0.1669, 0.5016, 0.9888], ["Te", 0.1701, 0.5012, 0.1373], ["Mo", 0.505, 0.3357, 0.0612], ["Te", 0.168, 0.0002, 0.9894], ["Te", 0.1714, 0.005, 0.1381], ["Mo", 0.6678, 0.6673, 0.0649], ["Te", 0.3355, 0.3344, 0.9882], ["Te", 0.3393, 0.3386, 0.1327], ["Mo", 0.8362, 0.0039, 0.0654], ["Te", 0.5046, 0.6706, 0.9889], ["Te", 0.5004, 0.6676, 0.1375], ["Mo", 0.6683, 0.1678, 0.0637], ["Te", 0.3357, 0.8344, 0.9895], ["Te", 0.3353, 0.8359, 0.1376], ["Mo", 0.8365, 0.5025, 0.0638], ["Te", 0.5024, 0.1663, 0.9886], ["Te", 0.5008, 0.1687, 0.1366], ["Mo", 0.005, 0.8358, 0.0655], ["Te", 0.6718, 0.5046, 0.9889], ["Te", 0.6684, 0.4998, 0.1375], ["Mo", 0.0025, 0.3347, 0.0636], ["Te", 0.6688, 0.0009, 0.9902], ["Te", 0.6681, 0.0021, 0.1384], ["O", 0.6276, 0.0087, 0.4211], ["O", 0.6766, 0.519, 0.5907], ["Zr", 0.9117, 0.0074, 0.8393], ["O", 0.4911, 0.9077, 0.8267], ["Zr", 0.8176, 0.4674, 0.6133], ["O", 0.4065, 0.3062, 0.8081], ["Zr", 0.9678, 0.9195, 0.6983], ["Zr", 0.2748, 0.4475, 0.394], ["O", 0.8743, 0.3791, 0.4503], ["O", 0.0009, 0.66, 0.4314], ["O", 0.1483, 0.4166, 0.5558], ["O", 0.5973, 0.7291, 0.5948], ["Zr", 0.6099, 0.9157, 0.6035], ["O", 0.2865, 0.615, 0.3725], ["Zr", 0.713, 0.6722, 0.6369], ["O", 0.2587, 0.4116, 0.7947], ["O", 0.1121, 0.0182, 0.6246], ["Zr", 0.9827, 0.3685, 0.363], ["O", 0.4192, 0.6394, 0.7584], ["Zr", 0.2429, 0.5706, 0.7941], ["O", 0.311, 0.3404, 0.447], ["O", 0.0136, 0.9385, 0.5253], ["O", 0.4239, 0.005, 0.4798], ["O", 0.5899, 0.1895, 0.8364], ["O", 0.7826, 0.2115, 0.7648], ["O", 0.9758, 0.2851, 0.7039], ["O", 0.452, 0.8807, 0.3368], ["Zr", 0.6564, 0.072, 0.8226], ["Zr", 0.4691, 0.8494, 0.7478], ["Zr", 0.0663, 0.8393, 0.5874], ["Zr", 0.0558, 0.0324, 0.4478], ["O", 0.6642, 0.0716, 0.2924], ["O", 0.7735, 0.4313, 0.3398], ["O", 0.258, 0.1067, 0.4697], ["Zr", 0.9049, 0.546, 0.4931], ["O", 0.1813, 0.7438, 0.6172], ["Zr", 0.4801, 0.6623, 0.5161], ["O", 0.7554, 0.5482, 0.4666], ["O", 0.4681, 0.5713, 0.3741], ["O", 0.7831, 0.9656, 0.5574], ["Zr", 0.3834, 0.2407, 0.4102], ["Zr", 0.227, 0.2288, 0.7876], ["O", 0.2408, 0.927, 0.5491], ["O", 0.4052, 0.3, 0.5415], ["O", 0.5159, 0.2348, 0.7166], ["O", 0.0417, 0.546, 0.3588], ["O", 0.2193, 0.5236, 0.6539], ["Zr", 0.6977, 0.2178, 0.449], ["O", 0.7628, 0.4279, 0.7768], ["Zr", 0.9736, 0.0516, 0.5765], ["O", 0.1278, 0.1689, 0.3914], ["Zr", 0.485, 0.7548, 0.3788], ["Zr", 0.3577, 0.8497, 0.5283], ["O", 0.3542, 0.6935, 0.5715], ["Zr", 0.2777, 0.3637, 0.5267], ["Zr", 0.5988, 0.4181, 0.5164], ["O", 0.8284, 0.8275, 0.8618], ["O", 0.6629, 0.9673, 0.7549], ["O", 0.1754, 0.6786, 0.5044], ["O", 0.9965, 0.513, 0.6575], ["O", 0.3965, 0.5072, 0.5771], ["Zr", 0.4129, 0.6182, 0.642], ["Zr", 0.4522, 0.4879, 0.7544], ["Zr", 0.2717, 0.1746, 0.6592], ["O", 0.256, 0.7182, 0.7461], ["O", 0.9739, 0.6035, 0.7526], ["O", 0.457, 0.9893, 0.7131], ["O", 0.5347, 0.2318, 0.2717], ["O", 0.0434, 0.9079, 0.3947], ["O", 0.5308, 0.5686, 0.6811], ["O", 0.7499, 0.3185, 0.6644], ["O", 0.3452, 0.2894, 0.3377], ["O", 0.2322, 0.8386, 0.384], ["Zr", 0.5749, 0.3099, 0.7882], ["O", 0.0614, 0.8181, 0.6774], ["Zr", 0.8224, 0.0994, 0.7118], ["O", 0.5716, 0.1762, 0.3834], ["O", 0.7967, 0.5716, 0.678], ["Zr", 0.1369, 0.8965, 0.3313], ["O", 0.3826, 0.7944, 0.4435], ["Zr", 0.9755, 0.3036, 0.5074], ["O", 0.4866, 0.9859, 0.5921], ["O", 0.0452, 0.4426, 0.7892], ["O", 0.6531, 0.8476, 0.3399], ["O", 0.8632, 0.0019, 0.4262], ["O", 0.1682, 0.0881, 0.729], ["Zr", 0.1107, 0.6899, 0.6956], ["Zr", 0.3503, 0.1591, 0.2829], ["O", 0.1402, 0.3674, 0.3295], ["O", 0.9079, 0.0164, 0.7592], ["O", 0.8814, 0.3245, 0.2825], ["O", 0.7694, 0.666, 0.3674], ["O", 0.0061, 0.7326, 0.3034], ["O", 0.965, 0.8202, 0.7766], ["O", 0.2522, 0.2511, 0.243], ["Zr", 0.5455, 0.1244, 0.6607], ["O", 0.948, 0.2208, 0.5876], ["O", 0.6927, 0.0717, 0.6522], ["O", 0.9259, 0.0487, 0.6591], ["O", 0.0975, 0.1331, 0.8445], ["O", 0.5657, 0.5641, 0.4986], ["O", 0.1464, 0.0448, 0.2901], ["Zr", 0.686, 0.2546, 0.314], ["Zr", 0.0881, 0.33, 0.6371], ["Zr", 0.8142, 0.6253, 0.7556], ["O", 0.294, 0.9653, 0.2642], ["O", 0.3241, 0.3308, 0.7084], ["O", 0.8029, 0.2141, 0.3755], ["O", 0.0885, 0.3833, 0.435], ["O", 0.8018, 0.073, 0.862], ["Zr", 0.6242, 0.5909, 0.4155], ["Zr", 0.3748, 0.1139, 0.5301], ["O", 0.7845, 0.7595, 0.7138], ["Zr", 0.7696, 0.0266, 0.3496], ["Zr", 0.7186, 0.9569, 0.4771], ["O", 0.7888, 0.1533, 0.4965], ["O", 0.8862, 0.828, 0.6181], ["Zr", 0.8834, 0.3955, 0.7318], ["Zr", 0.8944, 0.6112, 0.359], ["O", 0.5462, 0.3999, 0.4228], ["O", 0.3251, 0.5371, 0.4763], ["Zr", 0.1836, 0.674, 0.4167], ["O", 0.5465, 0.2323, 0.4897], ["O", 0.5002, 0.8031, 0.6678], ["O", 0.6194, 0.5192, 0.7812], ["O", 0.9699, 0.4528, 0.5497], ["O", 0.5463, 0.8667, 0.5237], ["O", 0.3992, 0.1414, 0.6199], ["Zr", 0.4277, 0.9772, 0.3951], ["Zr", 0.1471, 0.5849, 0.5782], ["O", 0.9472, 0.6504, 0.5666], ["O", 0.2925, 0.6588, 0.8638], ["O", 0.3369, 0.0765, 0.361], ["O", 0.7428, 0.3839, 0.5402], ["O", 0.1897, 0.2521, 0.6109], ["O", 0.9294, 0.1061, 0.3082], ["Zr", 0.1127, 0.186, 0.3127], ["O", 0.6044, 0.7601, 0.4464], ["O", 0.064, 0.1821, 0.5086], ["H", 0.9144, 0.3959, 0.2581], ["H", 0.3042, 0.3414, 0.2445], ["H", 0.3536, 0.9362, 0.2682], ["H", 0.58, 0.9971, 0.2936], ["H", 0.7791, 0.7862, 0.8939], ["H", 0.3562, 0.7479, 0.8643], ["H", 0.0433, 0.8287, 0.7889], ["H", 0.0396, 0.3613, 0.7908]]}, "structure_after_r2scan": {"lattice_angstrom": [[12.271, 0.0, 0.0], [-6.135, 10.627, 0.0], [0.0, 0.0, 24.279]], "sites_fractional": [["Mo", 0.1402, 0.6914, 0.0476], ["Te", 0.82, 0.3713, 0.9796], ["Te", 0.8197, 0.3719, 0.1171], ["Mo", 0.3199, 0.0504, 0.0482], ["Te", 0.9867, 0.7043, 0.9707], ["Te", 0.9872, 0.7042, 0.125], ["Mo", 0.1391, 0.1907, 0.0478], ["Te", 0.8243, 0.8753, 0.9797], ["Te", 0.8211, 0.8727, 0.1164], ["Mo", 0.3207, 0.5523, 0.0463], ["Te", 0.9874, 0.2065, 0.971], ["Te", 0.9868, 0.2039, 0.1254], ["Mo", 0.4996, 0.872, 0.047], ["Te", 0.1503, 0.5355, 0.9711], ["Te", 0.1551, 0.5388, 0.1242], ["Mo", 0.4995, 0.3723, 0.0474], ["Te", 0.1542, 0.0372, 0.9716], ["Te", 0.1529, 0.0371, 0.125], ["Mo", 0.6426, 0.6939, 0.0472], ["Te", 0.3187, 0.3703, 0.9781], ["Te", 0.3199, 0.3736, 0.1146], ["Mo", 0.8206, 0.0531, 0.0476], ["Te", 0.4893, 0.7064, 0.9703], ["Te", 0.4875, 0.7055, 0.1235], ["Mo", 0.6398, 0.1929, 0.0484], ["Te", 0.3193, 0.8713, 0.9786], ["Te", 0.3202, 0.8706, 0.1164], ["Mo", 0.8205, 0.5514, 0.0478], ["Te", 0.4858, 0.2047, 0.9712], ["Te", 0.4849, 0.2055, 0.1248], ["Mo", 0.0006, 0.8706, 0.0481], ["Te", 0.654, 0.5383, 0.9707], ["Te", 0.6536, 0.5394, 0.1242], ["Mo", 0.999, 0.3705, 0.0487], ["Te", 0.653, 0.041, 0.9714], ["Te", 0.6528, 0.038, 0.1246], ["O", 0.6325, 0.9872, 0.4233], ["O", 0.6732, 0.5141, 0.5992], ["Zr", 0.9082, 0.9556, 0.8358], ["O", 0.4915, 0.8948, 0.8301], ["Zr", 0.8139, 0.4678, 0.6268], ["O", 0.3986, 0.2884, 0.8127], ["Zr", 0.9791, 0.9241, 0.7005], ["Zr", 0.2736, 0.4516, 0.4016], ["O", 0.869, 0.3659, 0.4585], ["O", 0.0019, 0.6462, 0.4385], ["O", 0.1535, 0.4005, 0.5587], ["O", 0.6038, 0.7281, 0.6026], ["Zr", 0.6146, 0.915, 0.6072], ["O", 0.2962, 0.6183, 0.3772], ["Zr", 0.7186, 0.6712, 0.6454], ["O", 0.2561, 0.4004, 0.7999], ["O", 0.1217, 0.0128, 0.6265], ["Zr", 0.9816, 0.3671, 0.3657], ["O", 0.4051, 0.6187, 0.7502], ["Zr", 0.241, 0.5595, 0.7949], ["O", 0.3043, 0.3389, 0.4531], ["O", 0.0188, 0.9269, 0.5289], ["O", 0.4287, 0.0043, 0.4795], ["O", 0.5934, 0.1729, 0.8386], ["O", 0.7985, 0.2062, 0.7757], ["O", 0.978, 0.2871, 0.707], ["O", 0.4609, 0.8728, 0.3387], ["Zr", 0.6623, 0.0529, 0.8296], ["Zr", 0.4636, 0.8494, 0.7495], ["Zr", 0.0734, 0.8321, 0.5911], ["Zr", 0.0587, 0.0208, 0.452], ["O", 0.6752, 0.0573, 0.2965], ["O", 0.8051, 0.4088, 0.3499], ["O", 0.2602, 0.0991, 0.4761], ["Zr", 0.9047, 0.5369, 0.5026], ["O", 0.1608, 0.7144, 0.6213], ["Zr", 0.494, 0.6598, 0.5241], ["O", 0.7501, 0.5317, 0.4733], ["O", 0.469, 0.5642, 0.3809], ["O", 0.787, 0.9578, 0.5624], ["Zr", 0.3597, 0.2277, 0.4111], ["Zr", 0.2205, 0.2151, 0.7924], ["O", 0.2527, 0.9204, 0.5559], ["O", 0.4124, 0.2909, 0.5467], ["O", 0.5148, 0.2296, 0.7232], ["O", 0.0565, 0.5493, 0.362], ["O", 0.2184, 0.5134, 0.6549], ["Zr", 0.7006, 0.2026, 0.4524], ["O", 0.7597, 0.4221, 0.7868], ["Zr", 0.9754, 0.0419, 0.5796], ["O", 0.1498, 0.1549, 0.3928], ["Zr", 0.4999, 0.7541, 0.384], ["Zr", 0.3724, 0.8499, 0.5278], ["O", 0.3705, 0.701, 0.5792], ["Zr", 0.2983, 0.3697, 0.5346], ["Zr", 0.6054, 0.4079, 0.5255], ["O", 0.8013, 0.7504, 0.8427], ["O", 0.6599, 0.9677, 0.7565], ["O", 0.1933, 0.6868, 0.5085], ["O", 0.9773, 0.5027, 0.6727], ["O", 0.4047, 0.5089, 0.5862], ["Zr", 0.4186, 0.6182, 0.6524], ["Zr", 0.4483, 0.4727, 0.7576], ["Zr", 0.2768, 0.1678, 0.6617], ["O", 0.2533, 0.7103, 0.7488], ["O", 0.9707, 0.6121, 0.7641], ["O", 0.4538, 0.9871, 0.7153], ["O", 0.5477, 0.2211, 0.2749], ["O", 0.0451, 0.8935, 0.3992], ["O", 0.5374, 0.5632, 0.6869], ["O", 0.7409, 0.309, 0.6746], ["O", 0.3474, 0.2813, 0.3343], ["O", 0.2376, 0.8334, 0.3849], ["Zr", 0.5716, 0.2968, 0.7964], ["O", 0.0647, 0.8153, 0.681], ["Zr", 0.831, 0.1021, 0.7163], ["O", 0.5857, 0.1606, 0.3843], ["O", 0.7872, 0.5663, 0.6898], ["Zr", 0.1382, 0.8883, 0.3337], ["O", 0.3914, 0.7959, 0.4456], ["Zr", 0.978, 0.296, 0.5108], ["O", 0.4992, 0.9899, 0.5931], ["O", 0.0419, 0.4399, 0.7978], ["O", 0.6639, 0.837, 0.3441], ["O", 0.8709, 0.9889, 0.4275], ["O", 0.1704, 0.0811, 0.7311], ["Zr", 0.101, 0.6805, 0.7022], ["Zr", 0.3615, 0.1504, 0.2832], ["O", 0.141, 0.3575, 0.3378], ["O", 0.9029, 0.0051, 0.7596], ["O", 0.891, 0.3007, 0.2841], ["O", 0.7572, 0.6259, 0.3692], ["O", 0.005, 0.7236, 0.3083], ["O", 0.9872, 0.8478, 0.7835], ["O", 0.2618, 0.2309, 0.2371], ["Zr", 0.5541, 0.1283, 0.6653], ["O", 0.9491, 0.2166, 0.5904], ["O", 0.7003, 0.0694, 0.6566], ["O", 0.9574, 0.0722, 0.6635], ["O", 0.0869, 0.0997, 0.844], ["O", 0.5519, 0.538, 0.504], ["O", 0.1571, 0.0392, 0.2932], ["Zr", 0.6959, 0.2363, 0.3154], ["Zr", 0.0894, 0.3152, 0.6405], ["Zr", 0.8111, 0.6294, 0.7701], ["O", 0.3012, 0.956, 0.2687], ["O", 0.3193, 0.3209, 0.712], ["O", 0.8181, 0.1983, 0.381], ["O", 0.0913, 0.3902, 0.4394], ["O", 0.7959, 0.016, 0.8607], ["Zr", 0.6172, 0.5649, 0.4203], ["Zr", 0.3844, 0.1083, 0.5343], ["O", 0.7952, 0.7619, 0.721], ["Zr", 0.7882, 0.0167, 0.3519], ["Zr", 0.728, 0.9468, 0.4801], ["O", 0.7931, 0.1401, 0.4991], ["O", 0.8902, 0.8346, 0.624], ["Zr", 0.8795, 0.3905, 0.7429], ["Zr", 0.9017, 0.5981, 0.3642], ["O", 0.5324, 0.3743, 0.427], ["O", 0.333, 0.5447, 0.4852], ["Zr", 0.1898, 0.6726, 0.4209], ["O", 0.5681, 0.2256, 0.5018], ["O", 0.5063, 0.8048, 0.6731], ["O", 0.612, 0.5077, 0.789], ["O", 0.9921, 0.4584, 0.5514], ["O", 0.5562, 0.8632, 0.5262], ["O", 0.4099, 0.1404, 0.6241], ["Zr", 0.4334, 0.9702, 0.3956], ["Zr", 0.1718, 0.5806, 0.5776], ["O", 0.9373, 0.6459, 0.5731], ["O", 0.3126, 0.6555, 0.8612], ["O", 0.3473, 0.075, 0.3644], ["O", 0.7571, 0.3887, 0.5532], ["O", 0.2001, 0.2462, 0.6111], ["O", 0.9467, 0.0874, 0.3101], ["Zr", 0.1314, 0.1865, 0.3132], ["O", 0.6156, 0.7481, 0.4535], ["O", 0.0451, 0.1583, 0.5087], ["H", 0.9271, 0.3464, 0.2506], ["H", 0.3123, 0.319, 0.2278], ["H", 0.357, 0.9218, 0.2724], ["H", 0.5899, 0.983, 0.3005], ["H", 0.7311, 0.7163, 0.8678], ["H", 0.3764, 0.7459, 0.8602], ["H", 0.0681, 0.8583, 0.793], ["H", 0.029, 0.3565, 0.805]]}, "definitions": "The barrier for holes is the channel's valence edge less the insulator's, and that for electrons is the insulator's conduction edge less the channel's. By our own rule, the glass's valence edge passes over one filled level for every 20 anions, which in oxides usually puts it 0.2 to 0.7 eV under the highest, and with nitrogen can put it further. Its conduction edge passes over up to as many empty levels that are spread over fewer than ten atoms.", "run_times": ["r²SCAN and HSE06 on the channel in our DFT code, 2 runs (3 to 12 atoms): 17 to 235 s each on 16 vCPUs (AMD EPYC, Intel Xeon).", "melt, quench and vibrations of the glass with PET-MAD, 6 runs (99 atoms): 888 to 1,535 s each on 4 vCPUs (AMD EPYC, Intel Xeon).", "r²SCAN relaxation of the glass in our DFT code, 6 runs (99 atoms): 70 to 394 s each on 16 vCPUs (AMD EPYC, Intel Xeon).", "levels of the glass in our DFT code, once with HSE06 and twice with dielectric-dependent PBE0, 6 runs (99 atoms): 195 to 486 s each on 16 vCPUs (AMD EPYC, Intel Xeon).", "melt and quench of the film with PET-MAD, 16 runs (147 atoms): 2,416 to 3,222 s each on 4 vCPUs (AMD EPYC).", "relaxation of the sheet on the film with PET-MAD and D3, 16 runs (183 atoms): 358 to 767 s each on 4 vCPUs (AMD EPYC).", "r²SCAN+rVV10 relaxation of the stack in our DFT code, 16 runs (183 atoms): 97 to 179 s each on 16 vCPUs (AMD EPYC)."]}